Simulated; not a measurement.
{"formula": "Mg4Au3Bi", "space_group": "R-3m", "property": "orbital make-up of the electronic states", "method": {"name": "r²SCAN, with Löwdin's projections of the states", "program": "our DFT code", "known_error": "In our tests on 61 crystals, our DFT code and VASP agreed within 0.05 eV on a centre and 1 point on a share nine times in ten, but another choice of orbitals often changes a share by 10 to 60% of itself, and typically moves a centre by 0.1 eV, or by 0.3 for an early metal's d and 0.7 for a metal's p."}, "notes": ["Our DFT code projects the states on free atoms' orbitals, made orthogonal by Löwdin's method, and our own script averages over energy, so counts and shares are approximate.", "A shell's centre is the mean energy of the middle 80% of its filled states, over all its element's atoms, and its marks are the means around their 10% and 90% points. Its count includes its share of the bonds, so a formally empty shell has one too.", "Energies are from the Fermi level, and states are counted down to −12 eV, or −17 for Bi 6s and Bi 6p. A shell may have gaps between its marks, so its centre is a mean and needn't be a level. Weight in a distant band can pull a mark far out, and the centre too.", "Densities of states are of both spins, and are converged to about 5%, except beside narrow peaks and in dips. Those at the Fermi level are averaged over about 0.1 eV, so beside a steep edge they take in its tail.", "These states are calculated without spin–orbit coupling, which would split Au 5d and Bi 6p."], "caution": "Some of these results are doubtful; see the notes after them.", "values": {"filled_shells": {"Au 5d": {"electrons_per_atom": 9.8, "centre_eV": -5.01, "lower_mark_eV": -6.0, "upper_mark_eV": -3.9}, "Bi 6s": {"electrons_per_atom": 1.9, "centre_eV": -11.19, "lower_mark_eV": -11.6, "upper_mark_eV": -7.3}, "Bi 6p": {"electrons_per_atom": 4.6, "centre_eV": -2.66, "lower_mark_eV": -5.4, "upper_mark_eV": -0.8}}, "states_at_the_fermi_level_per_eV_per_atom": 0.26, "mean_states_per_eV_per_atom_in_ranges_from_the_fermi_level": {"−1.5 to 0 eV": 0.3, "−0.3 to 0 eV": 0.28, "0 to 0.3 eV": 0.27, "0 to 1.5 eV": 0.28}, "shares_at_the_fermi_level_percent": {"Bi 6p": 17, "Au 5d": 6, "Bi 6s": 1, "the rest": 77}, "states_at_the_fermi_level_per_eV_per_atom_of_its_element": {"Au 5d": 0.042, "Bi 6s": 0.014, "Bi 6p": 0.35}}, "structure": {"cell": {"a": 4.651, "c": 25.762}, "sites": [["Mg", "6c", 0, 0, 0.1096], ["Mg", "6c", 0, 0, 0.3722], ["Au", "3a", 0, 0, 0], ["Au", "6c", 0, 0, 0.2662], ["Bi", "3b", 0, 0, 0.5]], "relaxed_in": "r²SCAN", "starting_structure": "a calculated one from the Alexandria database"}, "ground_state": {"method": "r²SCAN", "program": "our DFT code", "energy_above_hull_meV_per_atom": 69, "magnetic_order": "none"}, "notes_on_the_results": {"notes": ["Within 1.5 eV of the Fermi level the density of states, per eV and atom and averaged over about 0.1 eV, is highest (0.37) at −1.35 eV. Within 1.5 eV of the Fermi level it is lowest (0.25) at the upper end of that range.", "The rest of the states lies in shells that aren't named, such as most elements' outer s, or in no orbital, as between the atoms. At the Fermi level it is so large that the named shells are a poor description. Most metals' empty p shells aren't projected on, so their neighbours' counts and shares take in part of that weight."]}, "run_times": {"this_property": ["Our DFT code, r²SCAN single point with density of states (8 atoms, 9×9×9 k-mesh, 17×17×17 k-mesh for the density of states): 43 s on 16 vCPUs (Intel Xeon)."]}}